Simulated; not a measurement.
{"formula": "Sr2GaIrO6", "space_group": "C2/m", "property": "electronic permittivity and Born charges", "method": {"name": "HSE06 perturbation theory, with the ions held, on the structure from r²SCAN, in its magnetic order", "program": "dft", "known_error": "In our tests of HSE06 on 15 magnetic insulators, beside four in which it gave no value or didn't finish, the electronic permittivity was typically 6% from the measured one, and no crystal's mean error was much over 10%, except in two compounds of Eu, whose values were 20 and 51% too high, but no tested crystal had a moment on a 4d or 5d metal."}, "notes": ["HSE06, or a U, can also open a gap in a crystal that is really a metal, and an insulator's response then doesn't apply to it.", "The indices and the reflectance, at normal incidence, hold well below the gap and above the vibrations, and the polarisability is by Clausius and Mossotti's relation. A single permittivity is a mean over directions, and the single index and the reflectance follow from the mean electronic permittivity. The principal indices are listed lowest first, and the birefringence is their spread.", "Tensors have x along a and y in the plane of a and b, and a Born tensor is that of the atom at its site's listed position, with a row for each direction of the field. An element's sites are numbered in the structure's order.", "The structure's stability wasn't tested in HSE06.", "The remaining notes are on the crystal's structure and ground state.", "Without a U, r²SCAN can turn an insulating oxide or halide with moments into a metal.", "The magnetic orders were compared without spin–orbit coupling, which is strong on Ir, and can change which is lowest.", "r²SCAN can give a metal moments that are too large, or that the real one lacks, and can choose the wrong order."], "caution": "Some of these results are doubtful; see the notes after them.", "values": {"electronic_permittivity": 5.63, "refractive_index": 2.37, "principal_refractive_indices": [2.362, 2.369, 2.387], "birefringence": 0.025, "reflectance_below_the_gap": 0.166, "electronic_polarisability_Å3_per_formula_unit": 17.3, "electronic_permittivity_tensor": [[5.59, 0, -0.04], [0, 5.61, 0], [-0.04, 0, 5.68]], "born_charges_e": [{"site": "Sr", "mean": 2.54, "tensor": [[2.52, 0, 0.04], [0, 2.57, 0], [-0.11, 0, 2.55]]}, {"site": "Ga", "mean": 5.06, "tensor": [[5.0, 0, -0.48], [0, 5.12, 0], [0.41, 0, 5.07]]}, {"site": "Ir", "mean": 5.41, "tensor": [[5.27, 0, -0.03], [0, 5.55, 0], [-0.78, 0, 5.4]]}, {"site": "O1", "mean": -2.52, "tensor": [[-3.09, 0, -1.3], [0, -1.46, 0], [-1.08, 0, -3.0]]}, {"site": "O2", "mean": -2.63, "tensor": [[-2.28, 0.84, 0.76], [0.87, -3.22, -0.95], [0.69, -0.93, -2.39]]}]}, "structure": {"cell": {"a": 9.556, "b": 5.5, "c": 5.577, "beta": 125.58}, "sites": [["Sr", "4i", 0.2496, 0, 0.7486], ["Ga", "2a", 0, 0, 0], ["Ir", "2d", 0, 0.5, 0.5], ["O", "4i", 0.2496, 0, 0.2025], ["O", "8j", 0.0244, 0.2504, 0.274]], "relaxed_in": "r²SCAN", "starting_structure": "a calculated one, made by putting other elements into a structure from the Materials Project or the Crystallography Open Database and relaxing it with the learned potential PET-OMat"}, "ground_state": {"method": "r²SCAN", "program": "dft", "energy_above_hull_meV_per_atom": 17, "magnetic_order": "antiferromagnetic", "kind_of_order_is_decided_in_this_method": false}, "notes_on_the_results": {"notes": ["Those differ slightly, which adds to the error of any difference between the runs, and can by itself fail a check.", "The field's first k-mesh was too coarse, so HSE06's response is from a finer one.", "The crystal has no gap in r²SCAN, and a separate run found one of 0.93 eV in HSE06. That gap is from a start with the d or f orbitals filled another way, which ends 1 meV per atom below the usual start, with no atom moved. That gap is without spin–orbit coupling, which could narrow or close it. A run from such a start needn't keep the magnetic order.", "The response's own runs had only the usual start, so they may be in a higher state than the one that has that gap.", "Where the gap without exact exchange is narrow or closed, as it is here, HSE06's electronic permittivity can be far off.", "The remaining notes are on the crystal's structure and ground state.", "The magnetic order is undecided, since the lowest states are too close to rank with confidence.", "By the formula's charges, its Ir has four 5d electrons, and in an octahedron spin–orbit coupling usually leaves such an ion with no moment (J = 0). So the real crystal may well have no moments on Ir, and no order of them. In our tests K₂OsBr₆ and Ba₂YIrO₆ kept their moments even with the coupling, though both are really non-magnetic (Warzanowski et al., doi:10.1103/PhysRevB.108.125120, 2023; and Hammerath et al., arXiv:1707.06027, 2017)."]}, "run_times": {"this_property": ["HSE06 single point (20 atoms, 32 k-points, spin-polarised): 43 s on 16 vCPUs (AMD EPYC).", "HSE06 DFPT permittivity and Born charges with their ground state (20 atoms, 32 k-points, spin-polarised): 28 min on 32 vCPUs (AMD EPYC).", "PBEsol+U single point, 6 runs (20 atoms, 32 k-points, spin-polarised): 27 to 41 s each on 4 vCPUs (AMD EPYC), summing to 3.5 min.", "PBEsol+U search for the lowest filling of the orbitals, 2 runs (20 atoms, 15 k-points, spin-polarised, light settings): 5 to 41 s each on 4 vCPUs (AMD EPYC).", "PBEsol+U single point (20 atoms, 405 k-points, spin-polarised): 24 s on 16 vCPUs (AMD EPYC).", "PBEsol+U single point, 4 runs (20 atoms, 24 k-points, spin-polarised, light settings): 8 to 13 s each on 4 vCPUs (AMD EPYC), summing to 42 s.", "PBEsol+U single point with band energies, 3 runs (20 atoms, 405 k-points, spin-polarised): from 14 s (bands at 28 k-points) to 52 s (bands at 242 k-points) on 16 vCPUs (AMD EPYC), summing to 89 s.", "HSE06 DFPT permittivity and Born charges with their ground state (20 atoms, 192 k-points, further k-points of its own for the field's response, spin-polarised): 30 min on 32 vCPUs (AMD EPYC).", "Together these used 32 vCPU-hours."]}}